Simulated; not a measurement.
{"step": "Ru(EtCp)2* → Ru(EtCp)* + (EtCp)*", "covered_by": "(EtCp)*, 2 in the cell, or 1.2 a nm²", "abbreviations": {"EtCp": "ethylcyclopentadienyl, C7H9"}, "face": "Ru(10-15)", "about": "Part of a network of reactions for the thermal atomic layer deposition of Ru on itself. The slab was cut from the crystal at rev-vdW-DF2's lattice (a = 2.711, c = 4.276 Å), and is 7.2 Å thick, with its lowest 50% of atoms held. It has narrow (0001) terraces, between steps of both close-packed sorts. In rev-vdW-DF2's tests of this slab with Cl, CO and an adatom, a finer k-mesh than the energies' moved an energy of adsorption by up to 0.01 eV (0.6%), a wider cell (where the site was the same) by 0.01 eV (0.6%), and more held layers by 0.13 eV (7.0%), where the percentages are of those energies' mean size.", "method": "Plane-wave PAW DFT in our DFT code. rev-vdW-DF2 made the structures and vibrations, from starts that learned potentials proposed, and r²SCAN+rVV10, optB88-vdW and RPBE are single points on those structures. optB88-vdW is close kin to rev-vdW-DF2, so their agreement shows little. RPBE has no dispersion, so it binds large fragments too weakly, to the slab and to each other. A star marks what is adsorbed. Energies are electronic, with no zero-point energy unless they say so. PET-MAD ran with D3 dispersion. The slab is Ru100, with its lowest 50 atoms held, in a cell of 1.69 nm² by 25 Å, with a dipole correction. Its k-mesh is 2×2 shifted for structures and 2×2 shifted for energies, which are extrapolated from a Gaussian smearing of 0.2 eV. Each energy had a search for lower electronic states. rev-vdW-DF2's also tested for a magnet, and the other methods have spin only where it found one. In a bond or a structure the slab's atoms are marked (s) and the layer's (l), and z is from the slab's highest atom under the layer alone. Atoms count as bonded within 1.22 times the sum of their covalent radii plus 0.1 Å, and hollows of different stacking aren't told apart. Wavenumbers are with the slab held still, so by the reduced mass the stretch of a bond to one of its atoms is too low, by up to about half where that atom is much the lighter. The layer is held still too, so the stretch of a heavy atom's bond to one of its light atoms can be several times too low. The layer's copies are spectators, and whatever the equation names is added to them. Every structure has that same count, which stay whole on the slab but are arranged anew, and its energy is taken against the layer alone, as its own search arranged it, which needn't be the lowest way. What is added can squeeze the spectators into the rest of a small cell, which can cost more than on a wide face at this coverage. Only a metal atom that is added, bare or in a complex, may bond to spectators, and not if one of its ligands is their like. Any other bond to one counts as another species, and so as another step. Whether such a layer would form, or last at a process's temperature, isn't tested here. Each reactant and product is at its lowest found, in a cell of its own with the whole layer. But Ru(EtCp)2* was sought by landing the free molecule, so a lower form may lie behind a barrier. A path may pass through such a form, and the values still count from the given one.", "the_layer_alone_in_rev-vdW-DF2": {"copies_by_their_bonds": {"C to 1 Ru (×4); C to 2 Ru": 1, "C to 1 Ru (×4)": 1}}, "search": "The learned potential PET-MAD began 32 scans, tried tops in 80 further arrangements of the spectators, and refined the lowest. Another search began from a low pose of Ru(EtCp)2* that DFT had relaxed, and DFT also tried pulling that apart. DFT tried only the lowest few paths, and a lower one may exist. Moves between sites, of the spectators too, are taken to be faster than the step.", "known_errors": ["Against 15 barriers of small molecules on Ru, Rh, Ir and NiAl, derived from measurements (three are those of functionals that match molecular beams, one of them RPBE), the mean absolute error was 0.41 eV (46% of the mean size) in rev-vdW-DF2, 0.50 (55%) in r²SCAN+rVV10, 0.35 (39%) in optB88-vdW and 0.16 (18%) in RPBE. On average rev-vdW-DF2 put the 7 from the gas 0.56 eV (77%) too low, the 5 splittings on the surface 0.29 eV (31%) too low and the 3 recombinations 0.28 eV (22%) too high. In rev-vdW-DF2, 29 differences between them of over 0.2 eV (0.87 on average) were 58% off, and 86% had the right sign. So rev-vdW-DF2 missed our pass mark (0.2 eV and 25%, with differences under 50% off and 85% right in sign). RPBE met it. Trends between faces are barely tested. No measured case had a halogen, a precursor or a large ligand, or was on Mo or a silicide.", "In all 26 whole reactions that were checked against tabulated enthalpies (of metal halides, carbonyls and RuO₄), all four methods put the way from the gaseous precursor to the film too far uphill, by a mean 1.6 to 1.9 eV a molecule (47% to 57% of the mean size). Their spread doesn't show this error, and how it's shared among the steps is unknown.", "That check is of clean faces. Among spectators only two values were checked, water's binding among O on Ru and CO's barrier to burning among O on Rh (with 0.44 of a layer, against the measured 0.5), and the mean absolute error was 0.18 eV (20% of the mean size) in rev-vdW-DF2, 0.33 (37%) in r²SCAN+rVV10, 0.18 (21%) in optB88-vdW and 0.27 (30%) in RPBE. These are too few for a pass.", "A lower arrangement may exist. A fragment that is no step's reactant has seldom had such a start.", "Of 161 random states and tops on covered faces, a search twice as long from another seed found one lower by over 0.1 eV for 29 (18%), by 1.12 eV at most, and only a higher one for 25. It found one for 1 of the 2 that had none.", "In 14 random cases with no spin in the narrower cells, VASP's r²SCAN+rVV10 gave the saddles' heights over their two ends within 0.008 eV of this program's on average (1.0% of their mean size), and 0.04 eV at worst."], "outcome": "The top is a saddle that was converged on DFT's forces, with a negative curvature along its mode. DFT relaxations from its two sides gave the structures before and after it. Those could stop at 0.05 eV/Å, so either may be a shelf and no true minimum.", "top_above_the_reactants_eV": {"covered": {"rev-vdW-DF2": 0.38, "r²SCAN+rVV10": 0.37, "optB88-vdW": 0.31, "RPBE": 0.33, "range": "0.07 eV, 20% of their mean size (0.07 eV without RPBE)"}, "clean": {"rev-vdW-DF2": 0.05, "r²SCAN+rVV10": 0.08, "optB88-vdW": 0.0, "RPBE": 0.0}}, "top_above_the_free_molecule_eV": {"covered": {"rev-vdW-DF2": -2.19, "r²SCAN+rVV10": -2.61, "optB88-vdW": -2.28, "RPBE": 0.66, "range": "3.27 eV, 169% of their mean size (0.42 eV without RPBE)", "signs": "differ, but only by RPBE's"}, "clean": {"rev-vdW-DF2": -3.02, "r²SCAN+rVV10": -3.56, "optB88-vdW": -2.86, "RPBE": 0.29}}, "rise_of_the_top_from_the_clean_face_eV": {"rev-vdW-DF2": 0.83, "r²SCAN+rVV10": 0.96, "optB88-vdW": 0.58, "RPBE": 0.37, "range": "0.59 eV, 86% of their mean size (0.38 eV without RPBE)", "signs": "agree"}, "entrance": "PET-MAD pressed the molecule through the layer onto the slab and lifted it off in several ways, and DFT relaxed only the highest point of the lowest one or two, with the height of its centre held and springs that keep its bonds from stretching far, which can raise it. A point whose layer then moved by over 0.8 Å is passed over, so the easiest way in may be lower. It lay 5.1 Å from the slab, and at -0.25 eV against the free molecule in rev-vdW-DF2. So no clear barrier over the gas was seen, but the potential may hide one further in. The layer moved by up to 0.6 Å in that relaxation, so a point further in may lie higher.", "rates": {"about": "By transition-state theory, at kT/h over the highest in free energy of the top and the two sides, with no tunnelling, diffusion or count of equivalent paths. Where two fragments meet, a constant is per site, and is to be multiplied by both coverages. The adsorbate's atoms vibrate harmonically on a rigid slab, with imaginary modes and those under 50 cm⁻¹ raised to that, which understates the entropy of what is loosely bound. They leave out the layer's own vibrations and the entropy of its arrangements. The products apart have no energy here, so no rise to them is counted.", "°C": [200, 300, 400], "forward": {"rev-vdW-DF2_zero_point_change_to_the_top_eV": -0.01, "rev-vdW-DF2_prefactor_over_the_top_at_300_°C_per_s": "4.1e+12", "log10_rate_constant_per_s": {"rev-vdW-DF2": [8.6, 9.3, 9.8], "r²SCAN+rVV10": [8.7, 9.4, 9.9], "optB88-vdW": [9.3, 9.9, 10.4], "RPBE": [9.1, 9.7, 10.2], "range": [0.7, 0.6, 0.6], "range_without_RPBE": [0.7, 0.6, 0.6]}}, "from_the_gas": {"about": "Of an ideal gas that is trapped at every collision, and then either leaves or takes this step, on 15 sites a nm². It assumes a free way to where the path begins, which may be a ready hole in the layer, so the real chance may be orders of magnitude lower.", "collisions_per_site_and_s_at_10_Pa": [4800.0, 4300.0, 4000.0], "log10_chance_per_collision_if_the_way_in_is_free": {"rev-vdW-DF2": [0.0, 0.0, 0.0], "r²SCAN+rVV10": [0.0, 0.0, 0.0], "optB88-vdW": [0.0, 0.0, 0.0], "RPBE": [-11.2, -10.0, -9.2], "range": [11.2, 10.0, 9.2], "range_without_RPBE": [0.0, 0.0, 0.0]}}}, "in_rev-vdW-DF2": {"apart": {"Ru(EtCp)2*": "Ru to 3 Ru; C to 1 Ru (×5)"}, "along_the_path": {"before": {"eV_against_the_top_on_the_structures_mesh": -0.03, "parting_Ru1–C28_Å": 2.42, "bonded": "Ru to 3 Ru; C to 1 Ru (×5)"}, "top": {"eV_against_the_top_on_the_structures_mesh": 0.0, "parting_Ru1–C28_Å": 2.66, "bonded": "Ru to 3 Ru; C to 1 Ru (×5)"}, "after": {"eV_against_the_top_on_the_structures_mesh": -0.22, "parting_Ru1–C28_Å": 3.46, "bonded": "Ru to 4 Ru; C to 1 Ru (×5)"}}, "at_the_top": {"bonds_to_the_slab_Å": {"Ru1–Ru(s)": [2.5, 2.55, 2.64], "C25–Ru(s)": [2.15], "C26–Ru(s)": [2.31], "C28–Ru(s)": [2.22], "C30–Ru(s)": [2.21], "C32–Ru(s)": [2.29]}, "own_bonds_Å": {"C2–C6": 1.53, "Ru1–C9": 2.27, "C6–C9": 1.5, "Ru1–C10": 2.25, "C9–C10": 1.44, "Ru1–C12": 2.24, "C10–C12": 1.43, "Ru1–C14": 2.27, "C12–C14": 1.42, "Ru1–C16": 2.27, "C9–C16": 1.43, "C14–C16": 1.43, "C18–C22": 1.54, "C22–C25": 1.5, "C25–C26": 1.44, "C26–C28": 1.49, "C28–C30": 1.45, "C25–C32": 1.44, "C30–C32": 1.47}, "bader_charge_e": -0.4, "bader_charges_e": {"Ru1": 0.3, "C2": 0.02, "C6": 0.06, "C9": -0.07, "C10": -0.13, "C12": -0.1, "C14": -0.11, "C16": -0.12, "C18": 0.03, "C22": 0.03, "C25": -0.1, "C26": -0.12, "C28": -0.16, "C30": -0.11, "C32": -0.13}, "work_function_eV": {"the_layer_alone": 3.96, "with_it": 3.44}, "wavenumbers_cm-1": "55i 51 57 61 70 76 80 89 103 113 125 141 154 213 226 234 248 282 290 291 308 326 335 405 418 499 535 553 580 621 634 705 707 749 761 764 778 791 801 808 830 839 865 870 877 931 948 964 967 996 1001 1010 1017 1032 1036 1038 1053 1147 1174 1178 1209 1227 1230 1250 1264 1290 1297 1328 1333 1346 1353 1364 1368 1382 1409 1420 1434 1437 1442 1448 1451 2648 2725 2901 2906 2921 2937 2987 2997 3001 3003 3012 3039 3062 3072 3090 3092 3115 3129", "to_the_nearest_spectators_Å": ["H13–H(l) 2.12", "H23–H(l) 2.35"], "structure_Å": "Ru1 0.00 0.00 1.50; C2 -1.19 -3.21 3.36; H3 -1.40 -4.29 3.47; H4 -1.77 -2.83 2.50; H5 -1.53 -2.71 4.27; C6 0.31 -2.99 3.12; H7 0.62 -3.54 2.20; H8 0.89 -3.45 3.94; C9 0.72 -1.56 2.98; C10 1.84 -1.08 2.21; H11 2.48 -1.70 1.57; C12 2.00 0.32 2.45; H13 2.74 0.95 1.96; C14 1.01 0.72 3.39; H15 0.85 1.73 3.77; C16 0.22 -0.43 3.72; H17 -0.62 -0.45 4.41; C18 -4.96 4.50 3.83; H19 -5.65 3.66 3.97; H20 -4.13 4.39 4.56; H21 -5.50 5.43 4.07; C22 -4.42 4.54 2.40; H23 -3.72 5.39 2.28; H24 -5.30 4.72 1.72; C25 -3.72 3.27 1.98; C26 -2.32 2.99 2.03; H27 -1.56 3.71 2.34; C28 -2.11 1.52 2.05; H29 -1.54 1.09 2.87; C30 -3.39 0.95 1.66; H31 -3.71 -0.07 1.90; C32 -4.35 2.05 1.54; H33 -5.42 1.92 1.41; Ru(s) 0.67 0.62 -0.88; Ru(s) -1.99 0.78 -0.04; Ru(s) -0.68 -1.74 -0.16; Ru(s) -3.19 3.16 -0.10; H(l) 4.62 1.15 2.93; H(l) -3.28 7.03 3.91"}}, "notes": ["In RPBE the reactant lies above the free molecule at this structure, so barriers and rates from that state mean little there."], "doubts": ["Some of these results are doubtful; see the notes after them."], "notes_on_the_results": {"doubts": ["Ru(EtCp)2* has a ring that lies on the surface, and holds its Ru by only one carbon, so it's well on the way to splitting.", "In rev-vdW-DF2 2 of 6 starts of Ru(EtCp)2* didn't stay as they were. The lowest of those became Ru(EtCp)* + (EtCp)*, 0.30 eV below the given state, which may be short-lived.", "Ru(EtCp)2* on the clean face has a ring that lies on the slab, and holds its Ru by only one carbon, so it's well on the way to splitting."]}, "run_times": ["a search for a fragment's layers with the learned potential PET-MAD (260 atoms): 8,901 s on 16 vCPUs (AMD EPYC).", "anneals by molecular dynamics, and relaxations with a learned potential, and not DFT (132 atoms): 104 s on one shared H100.", "relaxations with a learned potential, and not DFT (132 atoms): 2 s on one shared H100.", "rev-vdW-DF2 relaxation of a slab in our DFT code, 4 runs (132 atoms): 481 to 1,185 s each on 16 vCPUs (AMD EPYC).", "rev-vdW-DF2 single point on a slab in our DFT code, with a search for lower electronic states, 4 runs (132 to 165 atoms): 143 to 1,683 s each on 16 vCPUs (AMD EPYC, Intel Xeon).", "a search for a fragment's poses with the learned potential PET-MAD (133 atoms): 1,521 s on 16 vCPUs (AMD EPYC).", "a search for a step's saddles with the learned potential PET-MAD, 3 runs (133 to 165 atoms): 1,753 to 5,095 s each on 16 vCPUs (AMD EPYC, Intel Xeon).", "a search for a fragment's poses among spectators with the learned potential PET-MAD (165 atoms): 2,425 s on 16 vCPUs (AMD EPYC).", "rev-vdW-DF2 search for a saddle and its ends in our DFT code, with the learned potential PET-MAD choosing the steps, 3 runs (165 atoms): 3,532 to 6,442 s each on 16 vCPUs (AMD EPYC, Intel Xeon).", "r²SCAN+rVV10 single point on a slab in our DFT code, with a search for lower electronic states, 2 runs (132 to 165 atoms): 603 to 742 s each on 16 vCPUs (Intel Xeon).", "optB88-vdW single point on a slab in our DFT code, with a search for lower electronic states, 2 runs (132 to 165 atoms): 78 to 103 s each on 16 vCPUs (AMD EPYC).", "RPBE single point on a slab in our DFT code, with a search for lower electronic states, 2 runs (132 to 165 atoms): 99 to 110 s each on 16 vCPUs (AMD EPYC, Intel Xeon).", "rev-vdW-DF2 force constants of an adsorbate by finite differences in our DFT code, 6 runs (165 atoms): 1,637 to 3,291 s each on 16 vCPUs (AMD EPYC, Intel Xeon)."]}